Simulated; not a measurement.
{"formula": "Cu2ZnSiTe2S2", "space_group": "C2", "property": "point defect", "of": {"defect": "Te vacancy"}, "method": {"name": "HSE06 supercell at one k-point, with the atoms held where r²SCAN left them after a search in PBEsol, and corrected for its size", "program": "VASP 6.6.1, with our DFT code for the band gap and the permittivities, and pydefect 0.10.1 for the correction", "known_error": "Seven anion vacancies' levels were 0.5 eV from measured ones on average."}, "notes": ["Charges from +2 to 0 were calculated, in a supercell of 48 atoms whose images lie 10.5 Å apart. There, at one mean-value k-point, away from Γ, VASP relaxed seven defect structures with PBEsol, and then, with r²SCAN, the best at each charge that the defect held. A relaxation stops, often at its first step in the second functional, once it is predicted to gain under 4 meV more in the first or 8 meV in the second, and that gain is counted. One that runs out of steps may have up to 50 meV left. The size correction (after Kumagai and Oba) uses a static permittivity of 10.8 to 11.4 by axis.", "Only the nearest neighbours are listed, so longer bonds may be left out.", "The remaining notes are on the crystal's structure and ground state.", "r²SCAN puts Cu's and Ag's filled d levels too high, so such a compound's gap is typically 0.6 to 1.1 eV too narrow, and can close."], "caution": "Some of these results are doubtful; see the notes after them.", "structure": {"cell": {"a": 12.405, "b": 5.602, "c": 5.575, "beta": 115.35}, "sites": [["Cu", "4c", 0.2496, 0, 0.3062], ["Zn", "2a", 0, 0.4745, 0], ["Si", "2b", 0, 0.0402, 0.5], ["Te", "4c", 0.1335, 0.7689, 0.871], ["S", "4c", 0.1192, 0.245, 0.383]], "relaxed_in": "r²SCAN", "starting_structure": "a calculated one from the Open Quantum Materials Database"}, "values": {"host_band_gap_eV": 1.78, "stable_charges": null, "transition_levels": [{"charges": "+2/0", "above_valence_band_eV": 0.17, "below_conduction_band_eV": 1.61}]}, "ground_state": {"method": "r²SCAN", "program": "our DFT code", "energy_above_hull_meV_per_atom": 54, "magnetic_order": "none"}, "notes_on_the_results": {"notes": ["VASP then ran HSE06 on three of the defect's structures and on the perfect cell, with the atoms held. Those are the states that were stable in r²SCAN or might become so, and the hybrid hasn't tested any other charge. The valence-band top is the perfect cell's highest level, moved by r²SCAN's step from its k-point to the true top, and the gap of 1.8 eV is HSE06's by our DFT code. These values leave out spin–orbit coupling, which narrows the ground state's gap by 0.07 eV.", "The study in r²SCAN has these doubts. A separate search, for the crystal's doping limits, found this defect lower, with a formation energy at the valence-band top of 4.72 eV at a charge of −2. So which charges are stable isn't settled, nor is any level or energy that this undercuts. With the Fermi level at the conduction-band bottom, S on Te's site and a distant vacancy of S together cost 1.3 eV less, so there this vacancy may turn into such a pair. The hybrid ran only on its structures, so a level beside a charge of −2 isn't settled here either.", "As the Fermi level rises through the gap, the defect's charge seems to go from +2 to 0. (+2/0) lies 0.17 eV above the valence-band top and 1.61 eV below the conduction-band bottom. It takes more than one electron at once (negative U), and there the charge +1 lies 0.24 eV higher. No negative state was found to be stable in the gap.", "Counting from the valence-band top, the study from r²SCAN's energies, in the same gap, has (+2/0) at 0.27 eV.", "At a charge of +2, one Si atom nearby moves 1.0 Å away from the site, and then has 2 S at 2.12 to 2.15 Å and 1 Te at 2.48 Å. At a charge of 0, its nearest Si (at first 2.53 Å away) moves about 0.45 Å inwards, its 2 nearest Cu (at first 2.57 Å away) move about 0.45 Å outwards, and its nearest Zn (at first 2.65 Å away) moves about 0.5 Å outwards.", "No run was made at a negative charge, since the search stops where PBEsol shows no level of the defect's own for more electrons, so such a state isn't ruled out. That near the valence-band top, and at so high a charge, (+2/0) may not lie in the gap at all, given the error of the correction for the cell's size."]}, "run_times": {"this_property": ["Our DFT code, r²SCAN single point (8 atoms, 48 k-points): 9 s on 4 vCPUs (Intel Xeon 6975P-C).", "Our DFT code, HSE06 single point with band energies (8 atoms, 100 k-points, bands at 3 k-points): 2.0 min on 16 vCPUs (AMD EPYC).", "Our DFT code, r²SCAN single point with band energies (8 atoms, 135 k-points, bands at 4 k-points): 13 s on 4 vCPUs (AMD EPYC).", "Our DFT code, r²SCAN DFPT Γ-point phonons, permittivity and Born charges with their ground state (8 atoms, 128 k-points, further k-points of its own for the field's response): 2.9 min on 4 vCPUs (AMD EPYC 9R45).", "pydefect, finite-size charge corrections, 8 runs: 2 s each on 4 vCPUs, summing to 16 s.", "Its runs, timed or not, include those on the perfect crystal, and the semilocal search for the defect's structures."]}}